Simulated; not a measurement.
{"material": "amorphous Al₄₀Sn₄₀In₂₀ oxide", "nominal_atomic_percent": {"Al": 14.81, "In": 7.41, "O": 62.96, "Sn": 14.81}, "how_its_cells_were_made": "The learned potential PET-MAD-S 1.6 cooled 6 melts of about 99 atoms (starting temperature 3400 to 3900 K) at 75 to 87 K/ps, with its pressure corrected to DFT's, to 45% of their starting temperature, and then to 300 K in a few ps. VASP, in r²SCAN+rVV10 without spin, then relaxed each glass's atoms and volume at 0 K. Springs kept the hot anions from pairing. So fast a quench leaves more disorder than a real glass has, and the composition may really crystallise or unmix.", "cell": "Number 1 of 6. One cell's values scatter about the glass's.", "atoms_in_the_cell": {"Al": 15, "In": 7, "O": 63, "Sn": 15}, "structure": {"method": "A learned potential's quench, last relaxed in r²SCAN+rVV10 by our DFT code.", "cubic_cell_side_angstrom": 10.475, "positions_angstrom": {"Al": [[8.36, 6.44, 2.21], [5.84, 7.54, 1.22], [8.36, 1.49, 5.44], [6.08, 7.53, 8.63], [8.93, 3.72, 7.36], [6.97, 1.48, 10.38], [0.93, 2.9, 5.73], [9.5, 0.57, 2.89], [5.0, 1.9, 7.88], [8.6, 5.86, 9.22], [6.34, 4.25, 9.22], [3.16, 8.97, 3.65], [8.88, 3.93, 3.98], [0.75, 10.44, 5.6], [3.88, 1.38, 0.19]], "In": [[0.54, 6.23, 0.62], [1.65, 2.89, 9.0], [5.68, 7.35, 4.16], [1.27, 3.16, 2.12], [0.48, 5.74, 6.34], [3.66, 1.95, 4.51], [3.45, 5.49, 7.53]], "O": [[3.0, 2.76, 0.93], [8.86, 1.62, 10.27], [10.37, 1.5, 5.66], [2.04, 9.1, 5.15], [6.86, 6.1, 9.23], [10.02, 7.16, 2.23], [1.2, 6.22, 4.41], [1.61, 8.08, 10.36], [8.78, 5.52, 0.62], [4.88, 2.41, 6.15], [4.38, 7.24, 8.29], [10.12, 9.89, 4.22], [4.86, 8.83, 5.63], [5.21, 2.25, 3.13], [8.83, 2.02, 3.81], [4.22, 4.63, 2.64], [7.22, 8.12, 7.43], [1.73, 3.94, 6.98], [9.91, 9.72, 1.58], [0.93, 0.89, 9.73], [2.66, 9.31, 8.38], [2.39, 0.98, 5.99], [3.99, 4.99, 5.47], [1.78, 8.86, 2.56], [0.35, 9.89, 7.24], [8.65, 5.86, 3.97], [9.68, 9.25, 9.4], [5.32, 4.4, 7.77], [6.27, 2.4, 9.02], [0.69, 1.2, 2.28], [10.17, 6.65, 9.21], [0.53, 3.89, 0.07], [8.89, 5.56, 7.27], [5.15, 0.14, 7.48], [2.01, 3.3, 4.21], [3.95, 0.07, 3.61], [7.77, 0.21, 2.11], [5.44, 4.33, 0.3], [6.48, 6.1, 2.35], [5.49, 8.79, 2.5], [8.24, 4.06, 9.08], [7.4, 8.41, 4.76], [7.69, 3.0, 6.36], [5.66, 8.49, 10.11], [9.79, 3.93, 2.44], [6.8, 0.59, 4.78], [6.36, 6.05, 5.74], [10.14, 2.57, 7.98], [3.6, 1.9, 8.96], [7.66, 7.77, 1.14], [3.67, 7.27, 3.73], [9.98, 4.01, 5.5], [1.94, 5.28, 1.89], [1.79, 6.9, 7.39], [7.33, 2.9, 1.19], [2.69, 4.86, 9.39], [7.01, 3.93, 4.06], [7.34, 10.41, 9.54], [3.21, 10.2, 0.51], [8.26, 0.41, 6.91], [4.15, 6.87, 0.78], [5.48, 1.01, 0.81], [10.01, 7.61, 5.76]], "Sn": [[9.12, 3.47, 0.53], [5.89, 0.34, 2.83], [0.35, 8.02, 3.84], [3.63, 8.38, 9.93], [9.61, 0.64, 8.53], [3.57, 4.87, 0.67], [2.89, 5.43, 3.86], [1.24, 10.17, 0.93], [0.75, 8.29, 8.43], [5.93, 4.09, 5.82], [6.05, 3.93, 2.3], [8.16, 6.88, 5.79], [8.31, 9.47, 0.46], [3.43, 9.78, 6.64], [6.66, 9.72, 6.29]]}}, "density": {"method": "The volume that VASP's r²SCAN+rVV10 gave after the learned potential's quench.", "known_error": "It was 4% from the measured density (root mean square) in 45 oxide glasses and dense films.", "g_per_cm3": 5.77}, "thermal_conductivity": {"method": "Calculated by the harmonic theory of Allen and Feldman, in r²SCAN+rVV10 without spin, by our plane-wave PAW DFT code. That relaxed the cell's atoms again at its volume, to 0.003 eV/Å, and found its force constants by perturbation theory, at 500 eV and Γ. They were interpolated to 4×4×4 wavevectors, with the long-ranged forces of the Born charges. A mode's diffusivity sums its couplings to the others by the heat flux, and we gave that sum's delta function a Gaussian's standard deviation of 1.3 meV, which is four spacings of the lower half of the modes. The modes have Bose–Einstein statistics, and the structure is frozen at every temperature. Anharmonicity, the long free paths of sound waves, any electrons' heat and a film's interfaces are left out.", "known_error": "It usually reads low, and it failed its check on films. For about 55 bulk oxide glasses at room temperature, it gave a median 0.8 of the measured value, and 0.65 to 1.1 for eight in ten. About a quarter of those were measured as diffusivities, which we multiplied by our own heat capacities. For 19 oxide and nitride films the median was 0.8 too, but that range was 0.5 to 1.6, and it predicted the changes between one laboratory's films no better than assuming none. In–Zn and In–Ga–Zn oxides read 0.45 to 0.75, and no oxide of Hf or Zr could be checked. Other temperatures are nearly unchecked, and the cold values can be much lower still, as Si₃N₄'s was at 100 K.", "at_300_k_w_per_m_k": 0.909, "along_x_y_and_z_at_300_k_w_per_m_k": [0.98, 0.89, 0.857], "by_temperature_w_per_m_k": {"100 K": 0.416, "150 K": 0.6, "200 K": 0.738, "250 K": 0.837, "300 K": 0.909, "400 K": 0.999, "500 K": 1.05, "600 K": 1.08}}, "dielectric_response": {"method": "Perturbation theory in r²SCAN+rVV10 by our DFT code, on a shifted 2×2×2 mesh, with the ions' part from the harmonic modes at Γ. One soft mode can dominate that part in a cell.", "known_error": "These weren't themselves checked against measurements. In 356 oxide cells both constants were a median 2% above those of a method in VASP, whose static constant erred by about 25% against measured oxides. That one was 1.6 to 1.8 times too high for five of nine films with much La or Zr, and only 0.4 to 0.6 of the four highest measured constants, those of Nb₂O₅, SrTa₂O₆, LaLuO₃ and a bismuth borate.", "electronic_dielectric_constant": 3.87, "static_dielectric_constant": 12.9, "mean_born_charges_e": {"Al": 2.96, "In": 3.28, "O": -2.04, "Sn": 4.08}}, "run_times": ["r²SCAN+rVV10 relaxation, perturbation theory with a field and Allen–Feldman sums in our DFT code (100 atoms): 487 s on 16 vCPUs (AMD EPYC)."]}